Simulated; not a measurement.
{"formula": "Rb2ZrF6", "space_group": "P-3m1", "property": "the optical frequencies, with the atoms that move in each", "method": {"name": "lattice dynamics at Γ, starting from the crystal as relaxed in B3LYP", "program": "our DFT code", "run_in": "B3LYP", "as_run": ["Our DFT code calculated the vibrations at Γ by perturbation theory in B3LYP, for the relaxed crystal. The force constants come from a coarser k-mesh than usual, and are corrected by the change that r²SCAN shows between the two."], "in_general": "The harmonic frequencies at the zone centre of the primitive cell are calculated in the ground state's own method and magnetic order, for a metal or an insulator. They leave out the longitudinal shift, anharmonicity and the rest of the zone, so they can't show that a crystal is stable. Against 15 or more crystals' measurements, r²SCAN's and HSE06's highest frequency was typically 2 or 3% off, more if soft. Our DFT code gives the force constants, or VASP the forces on displaced atoms, from which our own scripts take them. The scripts impose the crystal's symmetry and the acoustic sum rule, and find the modes.", "caveats": ["An imaginary frequency means that in B3LYP the crystal would distort along that vibration."]}, "notes": ["Our DFT code calculated the vibrations at Γ by perturbation theory in B3LYP, for the relaxed crystal. The force constants come from a coarser k-mesh than usual, and are corrected by the change that r²SCAN shows between the two."], "caution": "Some of these results are doubtful; see the notes after them.", "structure": {"cell": {"a": 6.26, "c": 4.925}, "sites": [["Rb", "2d", "1/3", "2/3", 0.3198], ["Zr", "1a", 0, 0, 0], ["F", "6i", 0.1559, 0.8441, 0.774]], "relaxed_in": "B3LYP", "starting_structure": "a measured one from the Crystallography Open Database"}, "values": {"lowest_optical_vibration_at_Γ_in_cm⁻¹": -37, "highest_vibration_at_Γ_without_the_longitudinal_shift_in_cm⁻¹": 569}, "notes_on_the_results": {"notes": ["Optical vibrations at Γ in cm⁻¹, each with the element that has the largest share of its kinetic energy: 37i (100% F), 58 (100% Rb), 58 (×2, 100% F), 63 (54% Rb), 66 (×2, 53% Rb), 72 (×2, 99% Rb), 135 (×2, 100% F), 136 (100% F), 176 (64% F), 218 (×2, 66% F), 228 (×2, 99% F), 245 (100% F), 450 (×2, 100% F), 479 (75% F), 488 (×2, 70% F), 569 (100% F). In a polar crystal these are the transverse frequencies.", "An imaginary frequency means that in B3LYP the crystal would distort along that vibration. Moving the atoms along the vibration at 37i cm⁻¹ would lower the space group to P-3.", "With an imaginary vibration, no element's frequency in step with its copies is given, nor the root mean square of all."]}, "run_times": {"this_calculation": ["Our DFT code, B3LYP DFPT Γ-point phonons with their ground state (9 atoms, 60 k-points): 4.9 min on 16 vCPUs (AMD EPYC).", "Our DFT code, r²SCAN DFPT Γ-point phonons with their ground state, 2 runs (9 atoms): 44 s (60 k-points) and 44 s (80 k-points) on 16 vCPUs (Intel Xeon).", "Together these used 1.7 vCPU-hours."]}}